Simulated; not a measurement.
{"formula": "PdPtGe2", "space_group": "P2_1/m", "property": "orbital make-up of the electronic states", "method": {"name": "r²SCAN, with Löwdin's projections of the states", "program": "our DFT code", "known_error": "In our tests on 61 crystals, our DFT code and VASP agreed within 0.05 eV on a centre and 1 point on a share nine times in ten, but another choice of orbitals often changes a share by 10 to 60% of itself, and typically moves a centre by 0.1 eV, or by 0.3 for an early metal's d and 0.7 for a metal's p."}, "notes": ["Our DFT code projects the states on free atoms' orbitals, made orthogonal by Löwdin's method, and our own script averages over energy, so counts and shares are approximate.", "A shell's centre is the mean energy of the middle 80% of its filled states, over all its element's atoms, and its marks are the means around their 10% and 90% points. Its count includes its share of the bonds, so a formally empty shell has one too.", "Energies are from the Fermi level, and states are counted down to −12 eV, or −17 for Ge 4s and Ge 4p. A shell may have gaps between its marks, so its centre is a mean and needn't be a level. Weight in a distant band can pull a mark far out, and the centre too.", "Densities of states are of both spins, and are converged to about 5%, except beside narrow peaks and in dips. Those at the Fermi level are averaged over about 0.1 eV, so beside a steep edge they take in its tail.", "The rest of the states lies in shells that aren't named, such as most elements' outer s, or in no orbital, as between the atoms. Most metals' empty p shells aren't projected on, so their neighbours' counts and shares take in part of that weight.", "These states are calculated without spin–orbit coupling, which would split Pt 5d."], "structure": {"cell": {"a": 5.767, "b": 3.658, "c": 6.185, "beta": 90.17}, "sites": [["Pd", "2e", 0.0009, 0.25, 0.1909], ["Pt", "2e", 0.501, 0.25, 0.3047], ["Ge", "2e", 0.1904, 0.25, 0.5835], ["Ge", "2e", 0.6856, 0.25, 0.9161]], "relaxed_in": "r²SCAN", "starting_structure": "a calculated one from the Open Quantum Materials Database"}, "values": {"filled_shells": {"Pd 4d": {"electrons_per_atom": 9.2, "centre_eV": -3.98, "lower_mark_eV": -6.0, "upper_mark_eV": -2.2}, "Pt 5d": {"electrons_per_atom": 8.9, "centre_eV": -4.35, "lower_mark_eV": -6.7, "upper_mark_eV": -2.3}, "Ge 4s": {"electrons_per_atom": 1.5, "centre_eV": -9.17, "lower_mark_eV": -11.6, "upper_mark_eV": -2.5}, "Ge 4p": {"electrons_per_atom": 2.6, "centre_eV": -4.32, "lower_mark_eV": -7.9, "upper_mark_eV": -1.1}}, "states_at_the_fermi_level_per_eV_per_atom": 0.26, "mean_states_per_eV_per_atom_in_ranges_from_the_fermi_level": {"−1.5 to 0 eV": 0.3, "−0.3 to 0 eV": 0.24, "0 to 0.3 eV": 0.3, "0 to 1.5 eV": 0.34}, "shares_at_the_fermi_level_percent": {"Ge 4p": 40, "Pd 4d": 19, "Pt 5d": 19, "Ge 4s": 16, "the rest": 6}, "states_at_the_fermi_level_per_eV_per_atom_of_its_element": {"Pd 4d": 0.2, "Pt 5d": 0.19, "Ge 4s": 0.082, "Ge 4p": 0.21}}, "ground_state": {"method": "r²SCAN", "program": "our DFT code", "energy_above_hull_meV_per_atom": 0, "magnetic_order": "none"}, "notes_on_the_results": {"notes": ["Within 1.5 eV of the Fermi level the density of states, per eV and atom and averaged over about 0.1 eV, is highest (0.44) at the lower end of that range. Within 1.5 eV of the Fermi level it is lowest (0.23) at −0.30 eV."]}, "run_times": {"this_property": ["Our DFT code, r²SCAN single point with density of states (8 atoms, 360 k-points, 2,376-point k-mesh for the density of states): 32 s on 16 vCPUs (AMD EPYC)."]}}